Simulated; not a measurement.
{"material": "HfO2, as a (101) film at 0% biaxial strain", "wanted": "its permittivity, stiffness and piezoelectric constants", "series": ["HfO2, in a cell of 32 formula units, as a film at 0% strain: the film's plane changes", "Fluorite oxides, in a cell of 32 formula units, as a (101) film at 0% strain: the host changes", "HfO2, in a cell of 32 formula units, as a (101) film: the strain changes"], "method": "Plane-wave PAW DFT in our DFT code, at 0 K, in a neutral periodic cell of 32 formula units, Hf32O64, with a smooth cutoff centred at 570 eV (510 in HSE06). Structures were searched with the learned potential PET-MAD, and relaxed on the forces of r²SCAN+rVV10. The film is a bulk cell with no surfaces, whose plane is held at this strain from the same composition's stress-free polar phase (positive is tensile). It can stretch and shear out of that plane. The other phases are clamped to that plane, each in the lowest of the orientations that fit it best. One that wasn't found may last in an orientation that fits less well. Values in r²SCAN, PBEsol and LDA are each relaxed again in that functional, on its own lattice. Gaps are between the last filled and the first empty level on four k-points that include Γ, after a search for lower electronic states, and HSE06's are on the r²SCAN+rVV10 structures. Optical permittivities and Born charges are by perturbation theory, on k-points that our DFT code refines. The ions' harmonic response, the stiffness and the Berry phases are by finite differences on the k-point (¼, ¼, ¼).", "definitions": "Permittivities are relative and at fixed strain, stiffnesses are at fixed field, and piezoelectric constants are the proper ones. All are those of one domain, with no part from moving walls, hopping defects or a change of phase. Axes 1, 2 and 3 are x, y and z, which lie along or near each cell's a, b and c. In the polar phase a is the long axis, and c points along the polarisation as counted from the fluorite structure. The tetragonal phase has a cell like the fluorite's, and its fourfold axis is that of its largest shift, which is usually a. d33f is along the normal of the film, with the plane across it clamped. A mean is a third of the trace. Stiffnesses are the slopes of the stress in the strained state, and C13 is that of σ3. The effective polar frequency is that at which one vibration with all the Born charges' strength would give the ions' part of the permittivity. The shifts are means along axis 3, for a field or a strain along it, and linearity is tested only there. Coordinations are Hoppe's effective ones.", "known_errors": ["Mean errors of r²SCAN+rVV10 against measurements at room temperature, with marks that were set beforehand: monoclinic and polar fluorites' static permittivity, 17% on 4 values (mark 25%); bulk yttria-stabilised zirconia's static permittivity, 21% on 4 values (mark 20%) and 44% on 1 change with doping, which misses; doped tetragonal and cubic films' static permittivity, 41% on 6 values (mark 25%), which misses; yttria-stabilised zirconia's optical permittivity, 9% on 1 value (mark 10%).", "For HfO2 and its alloys alone, the sizes were off by these amounts: static permittivity −31 to +145% (8 values).", "For ZrO2 and its alloys alone, the sizes were off by these amounts: static permittivity −11 to +27% (6 values); optical permittivity +9% (1 value).", "Laboratories differ by up to about half on these permittivities. Stiffnesses, piezoelectric constants, strained films and uncompensated vacancies weren't checked against measurements.", "Against denser k-meshes, in one or two doped cells, the semilocal permittivities, stiffnesses and e33 moved by 0.2% at most, and the shears' e by under 2%, but the one k-point splits tetragonal HfO2's two equal principal values by up to 6%.", "In 16 polar cells VASP, along our DFT code's patterns of shifts, differed on average by 2.9% in the ions' part of ε33, 3.7% in e33 and 0.6% in C33.", "In 3 doped hafnias, the standard deviation between two or three quasi-random arrangements was 0 to 2% in the monoclinic phase's mean static permittivity, 1 to 5% in the polar one's, 18 to 39% in the tetragonal one's and 7 to 43% in e33.", "In 5 doped zirconias, the standard deviation between two or three quasi-random arrangements was 0 to 1% in the monoclinic phase's mean static permittivity, 1 to 10% in the polar one's, 2 to 7% in the tetragonal one's and 3 to 32% in e33."], "doubts": ["Some of these results are doubtful; see the notes after them."], "phases": {"polar orthorhombic (Pca2₁)": {"mean_static_permittivity": {"r²SCAN+rVV10": 20.9, "r²SCAN": 21.6, "PBEsol": 22.3, "LDA": 21.1}, "static_permittivity_normal_to_the_film": {"r²SCAN+rVV10": 20.0, "r²SCAN": 20.6, "PBEsol": 21.1, "LDA": 19.9}, "static_permittivity_11_22_33": {"r²SCAN+rVV10": [18.7, 22.8, 21.3], "r²SCAN": [19.2, 23.7, 22.0], "PBEsol": [19.9, 24.7, 22.2], "LDA": [19.0, 23.5, 20.9]}, "mean_optical_permittivity": {"r²SCAN+rVV10": 4.73, "r²SCAN": 4.71, "PBEsol": 5.14, "LDA": 5.16}, "e33_C_per_m2": {"r²SCAN+rVV10": -1.4, "r²SCAN": -1.27, "PBEsol": -1.34, "LDA": -1.47}, "e31_C_per_m2": {"r²SCAN+rVV10": -1.56, "r²SCAN": -1.81, "PBEsol": -1.53, "LDA": -1.27}, "e32_C_per_m2": {"r²SCAN+rVV10": -1.44, "r²SCAN": -1.45, "PBEsol": -1.4, "LDA": -1.36}, "e15_C_per_m2": {"r²SCAN+rVV10": -0.23, "r²SCAN": -0.29, "PBEsol": -0.23, "LDA": -0.16}, "e24_C_per_m2": {"r²SCAN+rVV10": 0.64, "r²SCAN": 0.63, "PBEsol": 0.68, "LDA": 0.71}, "d33f_pm_per_V": {"r²SCAN+rVV10": -3.34, "r²SCAN": -3.73, "PBEsol": -3.4, "LDA": -2.92}, "C11_C22_C33_GPa": {"r²SCAN+rVV10": [414, 420, 408], "r²SCAN": [392, 419, 411], "PBEsol": [395, 400, 390], "LDA": [434, 420, 404]}, "C23_C13_C12_GPa": {"r²SCAN+rVV10": [135, 121, 160], "r²SCAN": [134, 112, 149], "PBEsol": [132, 120, 155], "LDA": [141, 136, 174]}, "C44_C55_C66_GPa": {"r²SCAN+rVV10": [99, 100, 143], "r²SCAN": [98, 94, 138], "PBEsol": [92, 93, 135], "LDA": [97, 103, 145]}, "gap_eV": {"r²SCAN+rVV10": 4.98, "r²SCAN": 4.98, "PBEsol": 4.38, "LDA": 4.37, "HSE06": 6.15}, "lattice_constants_A": {"r²SCAN+rVV10": [5.231, 5.019, 5.043], "r²SCAN": [5.246, 5.03, 5.059], "PBEsol": [5.228, 5.018, 5.041], "LDA": [5.182, 4.977, 4.997]}, "what_explains_them_in_r²SCAN+rVV10": {"volume_per_cation_site_A3": 33.1, "density_g_per_cm3": 10.56, "by_element": {"Hf": {"coordination": 6.8, "bond_A": 2.132, "bader_charge_e": 2.73, "mean_born_charge_e": 5.2, "shift_against_O_pm_per_MV_per_cm": 0.66, "shift_against_O_pm_per_percent_of_strain": -1.02}, "O": {"coordination": 3.4, "bond_A": 2.131, "bader_charge_e": -1.37, "mean_born_charge_e": -2.6}}, "mean_stress_in_the_plane_GPa": 0.0, "anions'_mean_polar_shift_A": 0.287, "effective_polar_frequency_per_cm": 312, "ions'_part_of_the_permittivity_33": {"linear": 16.6, "between fields of ±1 MV/cm": 16.6}, "with_the_ions_clamped": {"e33_C_per_m2": 0.62, "C33_GPa": 455}, "ions'_part_of_e33_C_per_m2": {"linear": -2.02, "between strains of ±0.5%": -2.03}}}, "tetragonal (P4₂/nmc)": {"orientation": "It has its fourfold axis at about 45° to the film's normal.", "mean_static_permittivity": {"r²SCAN+rVV10": 73.3, "r²SCAN": 104.7, "PBEsol": 78.5, "LDA": 54.2}, "static_permittivity_normal_to_the_film": {"r²SCAN+rVV10": 61.1, "r²SCAN": 86.9, "PBEsol": 65.4, "LDA": 45.5}, "static_permittivity's_principal_values": {"r²SCAN+rVV10": [16.7, 97.3, 105.8], "r²SCAN": [16.6, 140.7, 156.6], "PBEsol": [17.9, 103.4, 114.1], "LDA": [18.0, 75.1]}, "mean_optical_permittivity": {"r²SCAN+rVV10": 4.77, "r²SCAN": 4.74, "PBEsol": 5.18, "LDA": 5.22}, "gap_eV": {"r²SCAN+rVV10": 5.21, "r²SCAN": 5.26, "PBEsol": 4.57, "LDA": 4.47, "HSE06": 6.36}, "lattice_constants_A": {"r²SCAN+rVV10": [5.185, 5.019, 5.054], "r²SCAN": [5.208, 5.03, 5.066], "PBEsol": [5.176, 5.018, 5.053], "LDA": [5.113, 4.977, 5.013]}, "share_of_Hf_and_Zr_with_eight_bonds_of_those_that_vacancies_allow": {"r²SCAN+rVV10": 1.0, "r²SCAN": 1.0, "PBEsol": 1.0, "LDA": 1.0}, "what_explains_them_in_r²SCAN+rVV10": {"angles_deg": [90.0, 90.4, 90.0], "volume_per_cation_site_A3": 32.88, "density_g_per_cm3": 10.63, "by_element": {"Hf": {"coordination": 6.6, "bond_A": 2.137, "bader_charge_e": 2.74, "mean_born_charge_e": 5.28, "shift_against_O_pm_per_MV_per_cm": 3.93}, "O": {"coordination": 3.3, "bond_A": 2.137, "bader_charge_e": -1.37, "mean_born_charge_e": -2.64}}, "mean_stress_in_the_plane_GPa": -1.0, "anions'_mean_tetragonal_shift_along_a_b_c_A": [0.27, 0.0, 0.0], "effective_polar_frequency_per_cm": 153, "ions'_part_of_the_permittivity_33": {"linear": 100.8, "between fields of ±1 MV/cm": 97.8}}}, "monoclinic (P2₁/c)": {"orientation": "It has its long axis (when stress-free) at about 45° to the film's normal, its twofold axis in the film's plane and the normal within its acute angle.", "static_permittivity_normal_to_the_film": {"r²SCAN+rVV10": 129.8, "r²SCAN": 30.7, "PBEsol": 88.1, "LDA": 48.8}, "static_permittivity's_principal_values": {"r²SCAN+rVV10": [16.1, 29.1, 683.2], "r²SCAN": [16.8, 29.1, 111.9], "PBEsol": [17.1, 31.0, 427.2], "LDA": [16.0, 28.2, 163.9]}, "mean_optical_permittivity": {"r²SCAN+rVV10": 4.53, "r²SCAN": 4.49, "PBEsol": 4.92, "LDA": 4.95}, "gap_eV": {"r²SCAN+rVV10": 5.26, "r²SCAN": 5.22, "PBEsol": 4.61, "LDA": 4.62, "HSE06": 6.41}, "lattice_constants_A": {"r²SCAN+rVV10": [5.139, 5.019, 5.503], "r²SCAN": [5.15, 5.03, 5.533], "PBEsol": [5.139, 5.018, 5.503], "LDA": [5.102, 4.977, 5.434]}, "what_explains_them_in_r²SCAN+rVV10": {"angles_deg": [90.0, 86.0, 90.0], "volume_per_cation_site_A3": 35.4, "density_g_per_cm3": 9.873, "by_element": {"Hf": {"coordination": 5.9, "bond_A": 2.095, "bader_charge_e": 2.74, "mean_born_charge_e": 5.28, "shift_against_O_pm_per_MV_per_cm": 1.66}, "O": {"coordination": 3.0, "bond_A": 2.097, "bader_charge_e": -1.37, "mean_born_charge_e": -2.64}}, "mean_stress_in_the_plane_GPa": 2.6, "effective_polar_frequency_per_cm": 81, "ions'_part_of_the_permittivity_33": {"linear": 86.6, "between fields of ±1 MV/cm": 41.7}}}}, "r²SCAN+rVV10_structure_of_the_polar_phase": {"cell_A": [[10.462, 0.0, 0.0], [0.0, 10.037, 0.0], [0.0, 0.0, 10.087]], "fractional_positions": {"Hf": "0.9837 0.9912 0.0000; 0.9838 0.9912 0.5000; 0.0163 0.7588 0.7500; 0.0163 0.7588 0.2500; 0.9838 0.4912 0.0000; 0.9838 0.4912 0.5000; 0.0163 0.2588 0.7500; 0.0163 0.2588 0.2500; 0.7663 0.9912 0.7500; 0.7663 0.9912 0.2500; 0.7337 0.7587 0.0000; 0.7337 0.7587 0.5000; 0.7663 0.4912 0.7500; 0.7663 0.4912 0.2500; 0.7337 0.2587 0.0000; 0.7337 0.2587 0.5000; 0.4838 0.9912 0.0000; 0.4838 0.9912 0.5000; 0.5163 0.7588 0.7500; 0.5163 0.7588 0.2500; 0.4838 0.4912 0.0000; 0.4838 0.4912 0.5000; 0.5163 0.2588 0.7500; 0.5163 0.2588 0.2500; 0.2663 0.9912 0.7500; 0.2663 0.9912 0.2500; 0.2337 0.7588 0.0000; 0.2337 0.7587 0.5000; 0.2663 0.4912 0.7500; 0.2663 0.4912 0.2500; 0.2337 0.2587 0.0000; 0.2337 0.2587 0.5000", "O": "0.8672 0.8547 0.8749; 0.8828 0.8548 0.6249; 0.8672 0.8547 0.3749; 0.8828 0.8548 0.1249; 0.9344 0.5889 0.8183; 0.8157 0.5889 0.5682; 0.9344 0.5889 0.3183; 0.8157 0.5889 0.0682; 0.8672 0.3547 0.8749; 0.8828 0.3548 0.6249; 0.8672 0.3547 0.3749; 0.8828 0.3548 0.1249; 0.9344 0.0889 0.8183; 0.8157 0.0889 0.5682; 0.9344 0.0889 0.3183; 0.8157 0.0889 0.0682; 0.6172 0.8953 0.8749; 0.6329 0.8953 0.6249; 0.6172 0.8953 0.3749; 0.6329 0.8953 0.1249; 0.6843 0.6611 0.8182; 0.5657 0.6611 0.5683; 0.6843 0.6611 0.3182; 0.5657 0.6611 0.0683; 0.6172 0.3953 0.8749; 0.6329 0.3953 0.6249; 0.6172 0.3953 0.3749; 0.6329 0.3953 0.1249; 0.6843 0.1611 0.8182; 0.5657 0.1611 0.5683; 0.6843 0.1611 0.3182; 0.5657 0.1611 0.0683; 0.3672 0.8547 0.8749; 0.3829 0.8548 0.6249; 0.3672 0.8547 0.3749; 0.3828 0.8548 0.1249; 0.4344 0.5889 0.8183; 0.3157 0.5889 0.5682; 0.4344 0.5889 0.3183; 0.3157 0.5889 0.0682; 0.3672 0.3547 0.8749; 0.3828 0.3548 0.6249; 0.3672 0.3547 0.3749; 0.3829 0.3548 0.1249; 0.4344 0.0889 0.8183; 0.3157 0.0889 0.5682; 0.4344 0.0889 0.3183; 0.3157 0.0889 0.0682; 0.1172 0.8953 0.8749; 0.1329 0.8953 0.6249; 0.1172 0.8953 0.3749; 0.1329 0.8953 0.1249; 0.1843 0.6611 0.8182; 0.0657 0.6611 0.5683; 0.1843 0.6611 0.3182; 0.0657 0.6611 0.0683; 0.1172 0.3953 0.8749; 0.1329 0.3953 0.6249; 0.1172 0.3953 0.3749; 0.1329 0.3953 0.1249; 0.1843 0.1611 0.8182; 0.0657 0.1611 0.5683; 0.1843 0.1611 0.3182; 0.0657 0.1611 0.0683"}}, "notes_on_the_results": {"doubts": ["The methods disagree widely on the tetragonal phase's mean static permittivity: from 54.2 to 104.7.", "In every method the monoclinic cell lies 27 to 33% of the way from the pure phase to another monoclinic variant or the tetragonal phase, so its permittivity can be far from an undistorted one's.", "The monoclinic phase's ions don't respond linearly to fields of ±1 MV/cm in r²SCAN+rVV10, so its linear values may hold only for much smaller ones."]}, "run_times": ["one phase's search with PET-MAD, and its r²SCAN+rVV10 relaxations in our DFT code, 3 runs (96 atoms): 83 to 106 s each on 4 vCPUs (AMD EPYC).", "one phase's r²SCAN+rVV10 relaxations in our DFT code as a clamped film, with starts and steps from PET-MAD, 3 runs (96 atoms): 293 to 861 s each on 8 vCPUs (Intel Xeon).", "r²SCAN+rVV10 relaxations and responses to fields and strains, for 3 phases, in our DFT code (96 atoms): 5,622 s on 16 vCPUs (AMD EPYC).", "the phases relaxed again in r²SCAN, in our DFT code, with steps from PET-MAD (96 atoms): 381 s on 8 vCPUs (Intel Xeon).", "r²SCAN relaxations and responses to fields and strains, for 3 phases, in our DFT code (96 atoms): 3,646 s on 16 vCPUs (Intel Xeon).", "the phases relaxed again in PBEsol, in our DFT code, with steps from PET-MAD (96 atoms): 233 s on 8 vCPUs (Intel Xeon).", "PBEsol relaxations and responses to fields and strains, for 3 phases, in our DFT code (96 atoms): 1,498 s on 16 vCPUs (AMD EPYC).", "the phases relaxed again in LDA, in our DFT code, with steps from PET-MAD (96 atoms): 298 s on 8 vCPUs (Intel Xeon).", "LDA relaxations and responses to fields and strains, for 3 phases, in our DFT code (96 atoms): 2,186 s on 16 vCPUs (Intel Xeon).", "HSE06 single points in our DFT code, with a search for lower electronic states (96 atoms): 31 s on one H100."]}